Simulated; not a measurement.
{"formula": "YbNi5", "space_group": "P6/mmm", "property": "surface energy and work function", "of": {"face": "(1 0 -1 1)", "termination": "half a plane of Ni, with Ni at 0.48 Å and YbNi2 at 1.43 Å beneath it as cut"}, "method": {"name": "r²SCAN on a slab", "program": "dft", "known_error": "In our r²SCAN tests on four faces of Fe and Ni, work functions were 0.25 to 1.0 eV too low, and Fe's mean surface energy matched measurement; other magnets' are untested."}, "notes": ["The slab was started in the crystal's magnetic order, and no other was tried at the face.", "Its f electrons can settle in other orbitals than the crystal's, which isn't checked directly. In our tests that moved a metal's surface energy by about 0.1 J/m², and made an oxide's far too high.", "The surface stress is rough: in our test on one face of a metal, it went from 0.8 to 1.9 N/m with the mesh and the thickness.", "The moments are sizes, for each element's outermost atoms, however deep those lie. Each is within a sphere whose radius is about 0.4 of its atom's shortest bond, so a change in that bond at the face changes the value by that alone.", "The cut leaves half of one plane on each side, and a face that ends in a whole plane can have very different values.", "The cut breaks 36.2 Ni–Ni (2.40 to 2.79 Å) and 28.9 Yb–Ni (2.79 to 3.10 Å) bonds per nm², for the two new faces together.", "The slab is bare and stoichiometric. A learned potential (PET-OMat) chose its cut and starting positions, from which r²SCAN relaxed it. A reconstruction may have been missed, and no other thickness was tried.", "The values leave out spin–orbit coupling.", "The remaining notes are on the crystal's structure and ground state.", "r²SCAN binds trivalent Yb too weakly, by about 0.6 eV for each Yb atom beyond its usual error, and divalent YbCl₂ by 0.4, in our tests against measurement. It also puts Yb's filled 4f levels too high, which narrows the gap of a compound of divalent Yb or closes it.", "r²SCAN can give a metal moments that are too large, or that the real one lacks, and can choose the wrong order."], "caution": "Some of these results are doubtful; see the notes after them.", "structure": {"cell": {"a": 4.832, "c": 3.899}, "sites": [["Yb", "1a", 0, 0, 0], ["Ni", "2c", "1/3", "2/3", 0], ["Ni", "3g", 0.5, 0, 0.5]], "relaxed_in": "r²SCAN", "starting_structure": "a measured one from the Crystallography Open Database", "slab": {"atoms": 48, "thickness_A": 11.4, "surface_cell": {"a": 6.21, "b": 9.23, "gamma": 74.6}}}, "values": {"surface_energy_J_per_m2": 2.17, "work_function_eV": 4.19, "tensile_surface_stress_averaged_over_directions_N_per_m": 0.9, "outer_atoms_move_out_from_slab_middle_A": {"Ni": -0.12}, "moment_within_spheres_of_topmost_atoms_μB": {"Ni": 0.79, "Yb": 0.4}, "their_moment_within_spheres_in_the_crystal_μB": {"Ni": 0.58, "Yb": 0.4}}, "ground_state": {"method": "r²SCAN", "program": "dft", "energy_above_hull_meV_per_atom": 0, "magnetic_order": "ferromagnetic", "kind_of_order_is_decided_in_this_method": false}, "notes_on_the_results": {"notes": ["Those differ slightly, which adds to the error of any difference between the runs, and can by itself fail a check.", "Another cut of this face gives 2.11 J/m², as the mean of its two sides.", "Another cut of this face gives 2.12 J/m², as the mean of its two sides.", "The remaining notes are on the crystal's structure and ground state.", "The magnetic order is undecided, since the lowest states are too close to rank with confidence.", "Spin–orbit coupling takes the ground state's density of states at the Fermi level from 1.52 to 1.94 per eV per atom. So large a change may come from a sharp peak, and is then unreliable."]}, "run_times": {"this_property": ["The learned potential PET-OMat, first guess at the structure, which DFT may not use (6 atoms): 7 s on 4 vCPUs (Intel Xeon).", "The learned potential PET-OMat, screening and relaxations of candidate slabs, 3 runs (at most 96 atoms): from 35 s (1 face) to 2.5 min (12 faces) on 16 vCPUs, summing to 4.0 min.", "r²SCAN relaxation in a fixed cell (18 atoms, 80 k-points, spin-polarised, cell with vacuum, 5 steps): 28 min on 32 vCPUs (Intel Xeon).", "r²SCAN relaxation in a fixed cell (18 atoms, 64 k-points, spin-polarised, cell with vacuum, 5 steps): 24 min on 16 vCPUs (Intel Xeon).", "r²SCAN single point, with its SCF unconverged (18 atoms, 168 k-points, spin-polarised, cell with vacuum): 32 min on 16 vCPUs (Intel Xeon).", "r²SCAN single point (18 atoms, 168 k-points, spin-polarised, cell with vacuum): 49 min on 32 vCPUs (Intel Xeon).", "r²SCAN single point (18 atoms, 144 k-points, spin-polarised, cell with vacuum): 21 min on 16 vCPUs (Intel Xeon).", "r²SCAN single point (6 atoms, 2,448 k-points, spin-polarised): 2.6 min on 4 vCPUs (AMD EPYC 9R45).", "r²SCAN single point, 3 runs (spin-polarised): from 3.5 min (6 atoms, 2,688 k-points) to 17 min (24 atoms, 144 k-points, cell with vacuum) on 4 vCPUs (Intel Xeon), summing to 28 min.", "r²SCAN single point, 3 runs (spin-polarised): from 3.5 min (12 atoms, 1,242 k-points) to 20 min (48 atoms, 54 k-points, cell with vacuum) on 16 vCPUs (Intel Xeon), summing to 34 min.", "r²SCAN relaxation in a fixed cell (24 atoms, 64 k-points, spin-polarised, cell with vacuum, 4 steps): 11 s on one H100 GPU.", "r²SCAN relaxation in a fixed cell, 2 runs (48 atoms, 24 k-points, spin-polarised, cell with vacuum, 4 steps): 7.9 to 14 min each on 16 vCPUs (Intel Xeon).", "Together these used 80 vCPU-hours and 11 s of an H100.", "These runs were for 5 cuts of its faces together."]}}